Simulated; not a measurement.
{"formula": "Sc3IrGe3", "space_group": "Cmcm", "property": "Bader charges", "method": {"name": "r²SCAN, with Bader's analysis of the density", "program": "our DFT code", "known_error": "In our tests on over 100 crystals, our DFT code's and VASP's mean charges of an element differed by 0.01 e in the median, and by about 0.3 e at most, in perchlorates, where our DFT code's match a calculation with all the electrons."}, "notes": ["Sites are numbered by element in the order of the structure's list, and are given only where an element's atoms differ by 0.05 e or more.", "A Bader charge is not an oxidation state: in a salt it's usually smaller, and in an alloy it also counts how the atoms share the space.", "Our own script averages the atoms' charges, and gives any maximum of the density on a bond between two like atoms of a non-metal or metalloid to those atoms.", "Electrons between the atoms, as in an electride, count as an atom's unless the density has a maximum there.", "The values leave out spin–orbit coupling."], "caution": "The crystal's structure or ground state is in some doubt; see the notes after the results.", "structure": {"cell": {"a": 3.973, "b": 9.897, "c": 12.838}, "sites": [["Sc", "4c", 0, 0.0127, 0.25], ["Sc", "8f", 0, 0.2959, 0.0988], ["Ir", "4a", 0, 0, 0], ["Ge", "4c", 0, 0.7404, 0.25], ["Ge", "8f", 0, 0.4208, 0.5995]], "relaxed_in": "r²SCAN", "starting_structure": "a calculated one from the Alexandria database"}, "values": {"mean_charges_e": {"Sc": 1.53, "Ir": -1.52, "Ge": -1.03}, "charges_of_unlike_sites_e": {"Ge1": -1.38, "Ge2": -0.85}, "mean_basin_volumes_Å3": {"Sc": 11.7, "Ir": 25.4, "Ge": 21.9}}, "ground_state": {"method": "r²SCAN", "program": "our DFT code", "energy_above_hull_meV_per_atom": 79, "magnetic_order": "none"}, "notes_on_the_results": {"notes": ["The remaining notes are on the crystal's structure and ground state.", "Another structure of this formula, one built by analogy with a form of Sc₃IrSi₃, in space group Pnma, lies 59 meV per atom below the crystal."]}, "run_times": {"this_property": ["Our DFT code, r²SCAN single point with Bader charges (14 atoms, 450 k-points): 32 s on 16 vCPUs (Intel Xeon)."]}}